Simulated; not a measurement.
{"formula": "CaC", "space_group": "C2/m", "property": "electric field gradients and quadrupole couplings", "method": {"name": "r²SCAN+rVV10", "program": "dft", "known_error": "In our tests on 74 crystals, 83 quadrupole couplings of various elements lay typically 10% from the measured ones, and within 25% four times in five, though small ones can be far off."}, "notes": ["The gradients are for atoms at rest. Vzz is the tensor's principal value of largest size. A coupling is the size of eQVzz/h, for the isotope's tabulated quadrupole moment Q (Stone, IAEA, INDC(NDS)-0833, 2021)."], "caution": "Some of these results are doubtful; see the notes after them.", "values": {"sites": {"Ca": {"Vzz_1e21_V_per_m2": -2.61, "asymmetry": 0.68, "Vzz_axis": "towards a neighbouring C", "isotope": "43Ca", "quadrupole_coupling_size_MHz": 2.57, "highest_NQR_line_MHz": 0.524}, "C": {"Vzz_1e21_V_per_m2": -6.21, "asymmetry": 0.04}}}, "structure": {"cell": {"a": 7.187, "b": 3.73, "c": 7.389, "beta": 116.11}, "sites": [["Ca", "4i", 0.2346, 0, 0.2341], ["C", "4i", 0.4534, 0, 0.0564]], "relaxed_in": "r²SCAN+rVV10", "starting_structure": "a calculated one from the Open Quantum Materials Database"}, "ground_state": {"method": "r²SCAN+rVV10", "program": "dft", "energy_above_hull_meV_per_atom": 130, "magnetic_order": "none"}, "notes_on_the_results": {"notes": ["At C, a coarser mesh of k-points may change the gradient by up to a quarter, or by 0.04 × 10²¹ V/m² where it is small."]}, "run_times": {"this_property": ["r²SCAN+rVV10 single point with electric field gradients, 2 runs (4 atoms): 16 s (4,608 k-points) and 34 s (12,288 k-points) on 16 vCPUs (AMD EPYC)."]}}